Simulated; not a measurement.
{"formula": "La4RhSn8", "space_group": "Pmm2", "property": "Bader charges", "method": {"name": "r²SCAN, with Bader's analysis of the density", "program": "our DFT code", "known_error": "In our tests on over 100 crystals, our DFT code's and VASP's mean charges of an element differed by 0.01 e in the median, and by about 0.3 e at most, in perchlorates, where our DFT code's match a calculation with all the electrons."}, "notes": ["Sites are numbered by element in the order of the structure's list, and are given only where an element's atoms differ by 0.05 e or more.", "A Bader charge is not an oxidation state: in a salt it's usually smaller, and in an alloy it also counts how the atoms share the space.", "Our own script averages the atoms' charges, and gives any maximum of the density on a bond between two like atoms of a non-metal or metalloid to those atoms.", "Electrons between the atoms, as in an electride, count as an atom's unless the density has a maximum there.", "The values leave out spin–orbit coupling."], "values": {"mean_charges_e": {"La": 1.42, "Rh": -1.12, "Sn": -0.57}, "charges_of_unlike_sites_e": {"La1": 1.38, "La2": 1.39, "La3": 1.39, "La4": 1.54, "Sn1": -0.55, "Sn2": -0.72, "Sn3": -0.83, "Sn4": -0.19, "Sn5": -0.77, "Sn6": -0.14, "Sn7": -0.81, "Sn8": -0.55}, "mean_basin_volumes_Å3": {"La": 24.3, "Rh": 22.8, "Sn": 31.4}}, "structure": {"cell": {"a": 4.503, "b": 4.599, "c": 17.911}, "sites": [["La", "1a", 0, 0, 0], ["La", "1b", 0, 0.5, 0.4955], ["La", "1c", 0.5, 0, 0.205], ["La", "1d", 0.5, 0.5, 0.7093], ["Rh", "1a", 0, 0, 0.791], ["Sn", "1a", 0, 0, 0.3527], ["Sn", "1a", 0, 0, 0.6465], ["Sn", "1b", 0, 0.5, 0.1563], ["Sn", "1b", 0, 0.5, 0.8644], ["Sn", "1c", 0.5, 0, 0.5434], ["Sn", "1c", 0.5, 0, 0.8646], ["Sn", "1d", 0.5, 0.5, 0.0488], ["Sn", "1d", 0.5, 0.5, 0.348]], "relaxed_in": "r²SCAN", "starting_structure": "a calculated one from the Alexandria database"}, "ground_state": {"method": "r²SCAN", "program": "our DFT code", "energy_above_hull_meV_per_atom": 32, "magnetic_order": "none"}, "run_times": {"this_property": ["Our DFT code, r²SCAN single point with Bader charges (13 atoms, 224 k-points): 29 s on 16 vCPUs (AMD EPYC)."]}}